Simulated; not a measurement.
{"formula": "UO2(O2)·4H2O", "space_group": "C2/c", "property": "lattice thermal conductivity", "of": {"temperature_K": 600}, "method": {"name": "the phonons' Boltzmann equation with three-phonon, four-phonon and isotope scattering, and wave-like tunnelling between branches, on forces from r²SCAN+rVV10", "program": "The DFT code, phono3py 4.13 and FourPhonon 1.3, with our own scripts for the force constants", "known_error": "In our tests near 300 K, some in PBEsol, crystals that were too anharmonic for this method or had imaginary modes came out at 0.3 to 4 times the measured value."}, "notes": ["Wavevectors q are in the reciprocal axes of the conventional cell.", "The vibrations are calculated without spin–orbit coupling, which can shift them with such heavy atoms.", "The remaining notes are on the crystal's structure and ground state.", "Where empty 5f levels set the gap, that in r²SCAN+rVV10 can be far narrower than a hybrid functional's, and we haven't tested it against measurement.", "With spin–orbit coupling a gap in r²SCAN+rVV10 is usually too narrow, so it needn't be nearer the real one than the gap without."], "caution": "Some of these results are doubtful; see the notes after them.", "structure": {"cell": {"a": 13.683, "b": 6.575, "c": 8.521, "beta": 123.87}, "sites": [["U", "4a", 0, 0, 0], ["O", "8f", 0.0167, 0.2564, 0.086], ["O", "8f", 0.0634, 0.1186, 0.8063], ["O", "8f", 0.1589, 0.4884, 0.955], ["O", "8f", 0.2084, 0.0621, 0.674], ["H", "8f", 0.0971, 0.4161, 0.4305], ["H", "8f", 0.1187, 0.3596, 0.8945], ["H", "8f", 0.2406, 0.4548, 0.3739], ["H", "8f", 0.2408, 0.4566, 0.1871]], "relaxed_in": "r²SCAN+rVV10", "starting_structure": "a calculated one from the Materials Project"}, "values": {"conductivity_W_per_m_K": null}, "ground_state": {"method": "r²SCAN+rVV10", "program": "dft", "energy_above_hull_meV_per_atom": 18, "magnetic_order": "none"}, "notes_on_the_results": {"notes": ["The conductivity isn't settled, since the calculation gives its phonons a mean width of 38.9% of their frequencies, counting none as over 100%, which is too wide for the method, whose limit is 8%. That width may be the method's error, since the crystal has stiff bonds, with phonons up to 3554 cm⁻¹, and where such bonds swing, as in a molecular ion, this method can overstate four-phonon scattering. Without four-phonon scattering, whose calculated rates are unsure once they are so high, the mean width would be 7.4%. The fitted force constants give no imaginary phonon.", "Much of the heat would pass by tunnelling between modes, which this method overestimates in a crystal of weakly bound layers, chains or molecules. The solution itself came to 2.26 W/(m K), as a mean over directions. That and the figures below may be far off, and count as no values. In our tests, crystals that were too anharmonic mostly came out at 0.4 to 0.9 times their measured conductivities, but CuI at 4 times. The force constants were fitted to the forces in 70 randomly displaced supercells, with Born charges found by perturbation theory with r²SCAN.", "By direction, the solution came to 2.28 W/(m K) along a, 2.20 along b and 2.43 along c, and its principal values are 2.16, 2.20 and 2.43. The lowest lies 8° from the normal to b and c. The lowest isn't settled, since much of it is tunnelling between modes, which this method overestimates across weakly bound layers or chains. The middle principal value, 2.20, may be too high, since 92% of it is tunnelling between modes, which this method overestimates across weakly bound chains or molecules.", "The heat capacity is 3.12 MJ/(m³ K). In displacements as large as classical thermal motion's, the cubic forces are 29% of the harmonic ones. The strongest bonds set that figure, which says little of a loosely held atom. Over all the modes, most of which carry little heat, the phonons' widths are on average 38.9% of their frequencies, and would be 7.4% without four-phonon scattering. Four-phonon collisions make 54% of the scattering of those that carry the heat.", "Half of the heat is carried by phonons below 37 cm⁻¹, and nine tenths below 214, in a spectrum that reaches 3554 and whose widest gap runs from 1701 to 3137. Half is carried by free paths of over 3.5 nm, in modes that hold 0.70% of the heat capacity. Half is carried by phonons that are faster than 1.9 km/s, and half by those that live longer than 1.6 ps. These medians follow whichever modes still carry the heat, so more scattering can raise them.", "By frequency, in steps of 50 cm⁻¹ from zero, the shares of the heat are 71, 13, 3, 2, 2, 2 and 2%, with 4% above 350. By branch, counted from the lowest at each wavevector, the first 6 carry 22, 37, 16, 4, 4 and 0%, and the other 96 together 18%.", "These are the 8 modes with the largest shares of the heat on this mesh of 150 wavevectors, each with its number of equivalent wavevectors, its frequency, speed and lifetime, and their joint share: branch 2 at q = (1/3, 0, 0), ×2, 22 cm⁻¹, 2.5 km/s, 8.2 ps, 5.0%; branch 2 at q = (0, 0, 1/5), ×2, 19 cm⁻¹, 2.1 km/s, 10 ps, 4.5%; branch 1 at q = (0, 1/5, 1/5), ×4, 22 cm⁻¹, 1.9 km/s, 5.9 ps, 3.7%; branch 2 at q = (1/3, 1/5, −1/5), ×4, 26 cm⁻¹, 2.0 km/s, 4.6 ps, 3.3%; branch 2 at q = (1/3, 0, −1/5), ×2, 21 cm⁻¹, 2.4 km/s, 5.8 ps, 3.1%; branch 2 at q = (0, 1/5, 1/5), ×4, 27 cm⁻¹, 1.9 km/s, 4.1 ps, 2.8%; branch 3 at q = (0, 1/5, 1/5), ×4, 46 cm⁻¹, 3.4 km/s, 1.2 ps, 2.6%; branch 1 at q = (1/3, 1/5, −1/5), ×4, 22 cm⁻¹, 1.8 km/s, 3.9 ps, 2.3%. The modes nearest Γ also stand for the longer waves that the mesh misses, so their shares, and those of the lowest frequencies, depend on the mesh. The four-phonon rates are sampled at random, so the lifetime and share of a mode that is scattered mostly that way can be far off.", "It would be 21% higher without four-phonon scattering, the same with one isotope of each element, and the same by relaxation times. Tunnelling between modes gives 87% of it, or 2.0 W/(m K), which is left out of the shares of the heat above. Our own correction for the longest sound waves, which phono3py's mesh samples poorly, gives 2% of the conductivity. In grains of 100 nm, whose walls scatter every phonon, it is 2.24 W/(m K), or 99% as much. That includes 2.0 W/(m K) of tunnelling, which was calculated again with the walls' scattering added to the modes' widths. Of the heat in those grains, tunnelling aside, half is carried below 38 cm⁻¹ and nine tenths below 237, and the lowest three branches carry 73%. Tunnelling isn't calculated again for the mean values without four-phonon scattering and with one isotope of each element, but is held at 2.0 W/(m K).", "By the fitted force constants, the lowest optical mode at Γ is 60 cm⁻¹, with 74% of its kinetic energy on U and 24% on O; and the lowest mode of the waves that double the cell, at q = (1/2, 1/2, 0), is 26 cm⁻¹, with 66% of its kinetic energy on U and 32% on O. Under 40 cm⁻¹ the fit can be off by tens of cm⁻¹, and can hide a weak instability. A mode can be low because its atoms are heavy, so these shares needn't show which atom is held most loosely.", "At 600 K its phonons are strongly damped. Heat then also shifts their frequencies, which is left out, and can change the value by a third or more. The widths and the four-phonon share may be too high, and the conductivity too low, since the crystal has stiff bonds, with phonons up to 3554 cm⁻¹, and where such bonds swing, as in a molecular ion, this method can overstate four-phonon scattering. Hydrogen's zero-point motion is large, and its effect on the force constants is left out. In our test, r²SCAN gave LiH 1.5 times its measured conductivity, and NaH 3 times a pressed pellet's.", "A separate calculation of its harmonic spectrum, by frozen waves, found no imaginary mode at its own wavevectors."]}, "run_times": {"this_property": ["Drawing of randomly displaced supercells: 5 s on 4 vCPUs (AMD EPYC).", "r²SCAN+rVV10 single point, 74 runs: from 5 s (102 atoms, 4 k-points) to 42 s (170 atoms, 4 k-points) on 16 vCPUs, summing to 19 min.", "r²SCAN DFPT permittivity and Born charges with their ground state (34 atoms, 48 k-points, 4×4×4 k-mesh for the field's response in a reduced basis): 2.8 min on 16 vCPUs (AMD EPYC).", "phono3py and FourPhonon, phonon Boltzmann transport with three-phonon scattering and randomly sampled four-phonon processes, after a fit of force constants to given forces (34 atoms, 150 three-phonon q-points): 9.7 min on 16 vCPUs (Intel Xeon).", "Together these used 8.5 vCPU-hours."]}}